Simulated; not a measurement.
{"material": "amorphous Ge₄₄Te₃₂Se₂₄", "nominal_atomic_percent": {"Ge": 44.0, "Se": 24.0, "Te": 32.0}, "how_its_cells_were_made": "A learned potential (a NEP) cooled 6 melts of about 100 atoms (starting temperature 1200 K) at 0.7 to 2.1 K/ps, under 0.3 GPa, and another, PET-MAD, annealed them. VASP, in r²SCAN+rVV10 without spin, then relaxed each glass's atoms and volume at 0 K. The melts were cooled under a load, which was chosen to bring six trial glasses near their measured densities. So fast a quench leaves more disorder than a real glass has, and the composition may really crystallise or unmix.", "cell": "Number 1 of 6. One cell's values scatter about the glass's.", "atoms_in_the_cell": {"Ge": 44, "Se": 24, "Te": 32}, "structure": {"method": "A learned potential's quench, last relaxed in r²SCAN+rVV10 by our DFT code.", "cubic_cell_side_angstrom": 14.507, "positions_angstrom": {"Ge": [[13.35, 12.32, 7.16], [10.8, 4.83, 4.48], [10.56, 6.69, 1.27], [8.03, 4.45, 9.55], [5.28, 7.83, 6.0], [2.55, 2.51, 7.48], [0.0, 4.88, 5.63], [5.0, 2.1, 7.89], [5.49, 8.5, 1.78], [1.39, 6.81, 6.3], [11.56, 4.78, 10.06], [3.98, 5.26, 10.28], [4.2, 14.17, 7.76], [12.61, 8.36, 6.22], [4.94, 12.19, 2.39], [10.83, 12.74, 10.06], [13.87, 8.82, 1.67], [13.49, 6.44, 13.63], [1.06, 11.7, 4.36], [2.64, 0.69, 13.94], [9.32, 12.98, 7.17], [13.84, 2.41, 13.93], [3.17, 11.35, 10.8], [8.75, 7.41, 12.14], [11.91, 12.63, 0.14], [11.77, 14.1, 12.03], [0.76, 3.55, 11.69], [5.73, 8.63, 10.15], [3.8, 3.83, 0.38], [7.62, 5.12, 1.15], [0.69, 14.38, 11.38], [6.17, 1.6, 0.92], [4.88, 14.04, 0.05], [8.88, 2.22, 6.62], [4.09, 12.7, 5.73], [12.43, 11.47, 3.34], [11.67, 10.44, 7.16], [8.39, 14.07, 13.43], [5.43, 10.25, 13.41], [10.03, 2.21, 0.22], [5.94, 5.02, 2.94], [12.53, 9.0, 3.82], [11.41, 6.2, 6.57], [3.56, 9.3, 4.86]], "Se": [[11.51, 13.87, 7.8], [3.49, 11.66, 13.17], [12.92, 4.51, 7.36], [2.92, 10.8, 6.64], [9.55, 4.19, 2.32], [1.91, 0.27, 8.06], [6.55, 6.65, 11.17], [4.64, 8.14, 14.01], [12.51, 4.47, 0.08], [6.26, 14.3, 12.49], [0.67, 13.8, 13.7], [3.48, 10.06, 2.56], [9.6, 10.91, 6.05], [9.81, 1.15, 12.26], [10.53, 12.14, 2.19], [8.5, 12.82, 9.39], [6.78, 10.37, 11.43], [8.26, 7.26, 0.24], [13.41, 13.16, 4.76], [2.58, 1.34, 11.54], [1.62, 8.01, 4.29], [2.63, 13.6, 4.06], [10.63, 2.49, 5.03], [8.38, 0.37, 1.21]], "Te": [[0.0, 11.4, 1.64], [11.45, 10.16, 9.75], [13.24, 1.27, 10.38], [6.67, 3.72, 6.62], [0.11, 8.4, 7.89], [7.86, 14.5, 5.69], [9.6, 4.82, 11.95], [1.54, 2.44, 1.14], [6.75, 9.08, 7.75], [0.77, 12.04, 10.19], [1.45, 2.82, 5.14], [3.77, 5.98, 7.02], [12.03, 8.64, 14.21], [10.04, 6.62, 8.71], [6.25, 11.61, 4.74], [3.63, 5.86, 2.22], [10.09, 8.28, 3.45], [1.11, 7.35, 0.38], [1.57, 4.33, 9.09], [5.42, 2.9, 10.35], [13.24, 5.12, 3.36], [12.21, 0.84, 1.1], [5.13, 12.58, 9.58], [2.73, 5.2, 12.8], [6.96, 3.49, 13.75], [9.73, 2.36, 9.04], [6.92, 10.9, 0.93], [3.13, 8.76, 10.33], [7.18, 6.6, 4.66], [9.63, 11.86, 13.06], [13.85, 6.27, 11.12], [5.82, 2.44, 3.39]]}}, "density": {"method": "The volume that VASP's r²SCAN+rVV10 gave after the learned potential's quench.", "known_error": "It was about 4% under the measured density in 32 chalcogenide glasses and films.", "g_per_cm3": 4.99}, "thermal_conductivity": {"method": "Calculated by the harmonic theory of Allen and Feldman, in r²SCAN+rVV10 without spin, by our plane-wave PAW DFT code. That relaxed the cell's atoms again at its volume, to 0.003 eV/Å, and found its force constants by perturbation theory, at 300 eV and Γ. They were interpolated to 4×4×4 wavevectors, with the long-ranged forces of the Born charges. A mode's diffusivity sums its couplings to the others by the heat flux, and we gave that sum's delta function a Gaussian's standard deviation of 0.35 meV, which is four spacings of the lower half of the modes. The modes have Bose–Einstein statistics, and the structure is frozen at every temperature. Anharmonicity, the long free paths of sound waves, any electrons' heat and a film's interfaces are left out.", "known_error": "It usually reads low, and it failed its check on changes. For about 35 chalcogenide glasses and films at room temperature, it gave a median of about 0.75 of the measured value, and 0.6 to 1.15 for eight in ten. Most bulk selenides read about 0.7, as did Ge₂Sb₂Te₅, the best-measured film, while one laboratory's films and two Te-rich glasses mostly read high. It followed the changes among bulk Ge–Ga–Se glasses, but among like tellurides it did worse than assuming none. Other temperatures are unchecked, and many such glasses soften or crystallise below 600 K.", "at_300_k_w_per_m_k": 0.159, "along_x_y_and_z_at_300_k_w_per_m_k": [0.158, 0.154, 0.166], "by_temperature_w_per_m_k": {"100 K": 0.146, "150 K": 0.154, "200 K": 0.157, "250 K": 0.158, "300 K": 0.159, "400 K": 0.16, "500 K": 0.161, "600 K": 0.161}}, "dielectric_response": {"method": "Perturbation theory in r²SCAN+rVV10 by our DFT code, on one shifted k-point, with the ions' part from the harmonic modes at Γ. One soft mode can dominate that part in a cell.", "known_error": "These weren't checked against measurements, and defect levels in a quenched cell's gap can inflate them. In 99 chalcogenide cells the electronic constant was a median 6% above that of a method in VASP, and the static one 9%. In this cell, the program warned that the k-points may be too few for this response.", "electronic_dielectric_constant": 13.0, "static_dielectric_constant": 26.0, "mean_born_charges_e": {"Ge": 2.12, "Se": -1.87, "Te": -1.52}}, "notes_on_the_results": {"remarks": ["2 of the 6 melts showed Bragg peaks at first, and ended amorphous only when cooled again, faster."]}, "run_times": ["r²SCAN+rVV10 relaxation, perturbation theory with a field and Allen–Feldman sums in our DFT code (100 atoms): 1,009 s on 16 vCPUs (AMD EPYC)."]}